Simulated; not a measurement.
{"formula": "Sr2ScAsO6", "space_group": "Fm-3m", "property": "large polarons", "method": {"name": "r²SCAN, by Fröhlich's model and Feynman's solution of it, from the band masses, the Born charges and the vibrations at Γ", "program": "dft", "known_error": "In our tests on six simple semiconductors and halides, the electrons' coupling lay within 20% of the value that follows from measurements in five (listed by Devreese, arXiv:cond-mat/0004497) and was half of it in CuCl (whose measured phonon we took from memory), and holes, edges of d or f bands and compounds of Pb, Bi or Po weren't tested."}, "notes": ["Spin–orbit coupling is left out. Where an edge is made of the levels of As, other than s levels, it can change that carrier's mass severalfold, and the other values change with the mass.", "Masses are in electron masses, at the polar phonons' energy from each band edge, and α is the Fröhlich coupling. The model leaves out short-range forces, which can trap a carrier whatever its α.", "The remaining notes are on the crystal's structure and ground state.", "The gap in r²SCAN is typically 20 to 30% too narrow, by our tests."], "caution": "Some of these results are doubtful; see the notes after them.", "values": {"electron_frohlich_coupling": 2.13, "electron_polaron_binding_meV": 159, "electron_polaron_mass_m_e": 0.84, "hole_frohlich_coupling": 3.74, "hole_polaron_binding_meV": 286, "hole_polaron_mass_m_e": 4.6, "mean_longitudinal_polar_phonon_meV": 73}, "structure": {"cell": {"a": 7.811}, "sites": [["Sr", "8c", 0.25, 0.25, 0.25], ["Sc", "4a", 0, 0, 0], ["As", "4b", 0.5, 0.5, 0.5], ["O", "24e", 0.265, 0, 0]], "relaxed_in": "r²SCAN", "starting_structure": "a calculated one from the Alexandria database"}, "ground_state": {"method": "r²SCAN", "program": "dft", "energy_above_hull_meV_per_atom": 28, "magnetic_order": "none"}, "notes_on_the_results": {"notes": ["ε∞ is 4.03 and ε₀ is 22.9, and 1/ε∞ − 1/ε₀, as a mean over directions, is 0.204. The longitudinal polar modes that screen most lie between 48 and 96 meV.", "Electrons, at X: the conductivity mass is 0.56, and α uses ⟨√m⟩² = 0.56. Summed over the polar modes, α is 2.13, and with a mean phonon of 73 meV the length √(ħ/2mω) is 9.7 Å. The polaron is bound by 159 meV, and its mass is 0.84.", "Holes, at Γ: the conductivity mass is 1.9, and α uses ⟨√m⟩² = 1.7, over 3 bands. Summed over the polar modes, α is 3.74, and with a mean phonon of 73 meV the length √(ħ/2mω) is 5.5 Å. The polaron is bound by 286 meV, and its mass is 4.6. The bands' mixing, which is left out, would make the polaron heavier. By direction and band, the masses run from about 0.83 to 11 or more, so one mass stands for them only roughly. So heavy a carrier, with so short a length, may really be a small polaron, which this model doesn't describe.", "The lowest vibration at Γ, at 15 cm⁻¹, is too near zero to tell whether the crystal would distort."]}, "run_times": {"this_property": ["r²SCAN DFPT Γ-point phonons, permittivity and Born charges with their ground state (10 atoms, 4×4×4 k-mesh, further k-points of its own for the field's response): 42 s on 4 vCPUs (Intel Xeon).", "r²SCAN single point with band energies, 2 runs (10 atoms, 4×4×4 k-mesh): 10 s (bands at 56 k-points) and 10 s (bands at 49 k-points) on 4 vCPUs (Intel Xeon).", "Together these used 4.1 vCPU-minutes."]}}